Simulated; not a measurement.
{"formula": "Na2IrAgH6", "space_group": "P-3m1", "property": "Bader charges", "method": {"name": "r²SCAN, with Bader's analysis of the density", "program": "our DFT code", "known_error": "In our tests on over 100 crystals, our DFT code's and VASP's mean charges of an element differed by 0.01 e in the median, and by about 0.3 e at most, in perchlorates, where our DFT code's match a calculation with all the electrons."}, "notes": ["A Bader charge is not an oxidation state: in a salt it's usually smaller, and in an alloy it also counts how the atoms share the space.", "Our own script averages the atoms' charges, and gives any maximum of the density on a bond between two like atoms of a non-metal or metalloid to those atoms.", "The values leave out spin–orbit coupling.", "The remaining notes are on the crystal's structure and ground state.", "The gap in r²SCAN is typically 20 to 30% too narrow, by our tests.", "With spin–orbit coupling a gap in r²SCAN is usually too narrow, so it needn't be nearer the real one than the gap without."], "values": {"mean_charges_e": {"Na": 0.86, "Ir": 0.0, "Ag": 0.24, "H": -0.33}, "mean_basin_volumes_Å3": {"Na": 10.1, "Ir": 19.0, "Ag": 30.0, "H": 9.2}}, "structure": {"cell": {"a": 5.18, "c": 5.387}, "sites": [["Na", "2d", "1/3", "2/3", 0.155], ["Ir", "1a", 0, 0, 0], ["Ag", "1b", 0, 0, 0.5], ["H", "6i", 0.154, 0.846, 0.8245]], "relaxed_in": "r²SCAN", "starting_structure": "a calculated one from the Alexandria database"}, "ground_state": {"method": "r²SCAN", "program": "our DFT code", "energy_above_hull_meV_per_atom": 47, "magnetic_order": "none"}, "run_times": {"this_property": ["Our DFT code, r²SCAN single point with Bader charges (10 atoms, 7×7×7 k-mesh): 19 s on 4 vCPUs (Intel Xeon)."]}}